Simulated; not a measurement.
{"formula": "NaBa3TaO6", "space_group": "R-3c", "property": "point defect", "of": {"defect": "Ta vacancy"}, "method": {"name": "DD-RSH-CAM supercell at one k-point, with the atoms held where r²SCAN left them after a search in PBEsol, and corrected for its size", "program": "VASP 6.6.1, with our DFT code for the band gap and the permittivities, and pydefect 0.10.1 for the correction"}, "notes": ["Charges from +3 to −5 were calculated, in a supercell of 66 atoms whose images lie 10.3 Å apart. There, at one mean-value k-point, away from Γ, VASP relaxed 71 defect structures with PBEsol, and then, with r²SCAN, the best at each charge that the defect held. A relaxation stops, often at its first step in the second functional, once it is predicted to gain under 4 meV more in the first or 8 meV in the second, and that gain is counted. One that runs out of steps may have up to 50 meV left. The size correction (after Kumagai and Oba) uses a static permittivity of 15 to 22 by axis.", "The remaining notes are on the crystal's structure and ground state.", "In a wide-gap oxide of Ti, V, Nb, Ta, Mo or W, the gap in r²SCAN is typically 0 to 15% below the measured edge of absorption, by our tests."], "caution": "Some of these results are doubtful; see the notes after them.", "values": {"host_band_gap_eV": 6.34, "stable_charges": [2, 1, 0, -1, -3, -4, -5], "further_charges_may_be_stable": true, "transition_levels": [{"charges": "+2/+1", "above_valence_band_eV": 2.14, "below_conduction_band_eV": 4.2}, {"charges": "+1/0", "above_valence_band_eV": 2.23, "below_conduction_band_eV": 4.1}, {"charges": "0/-1", "above_valence_band_eV": 2.82, "below_conduction_band_eV": 3.52}, {"charges": "-1/-3", "above_valence_band_eV": 2.96, "below_conduction_band_eV": 3.38}, {"charges": "-3/-4", "above_valence_band_eV": 3.49, "below_conduction_band_eV": 2.85}, {"charges": "-4/-5", "above_valence_band_eV": 3.5, "below_conduction_band_eV": 2.84}]}, "structure": {"cell": {"a": 10.296, "c": 11.936}, "sites": [["Na", "6a", 0, 0, 0.25], ["Ba", "18e", 0.3513, 0, 0.25], ["Ta", "6b", 0, 0, 0], ["O", "36f", 0.0202, 0.1683, 0.4021]], "relaxed_in": "r²SCAN", "starting_structure": "a calculated one from the Materials Project"}, "ground_state": {"method": "r²SCAN", "program": "our DFT code", "energy_above_hull_meV_per_atom": 0, "magnetic_order": "none"}, "notes_on_the_results": {"notes": ["VASP then ran DD-RSH-CAM on nine of the defect's structures and on the perfect cell, with the atoms held. Those are the states that were stable in r²SCAN or might become so, and the hybrid hasn't tested any other charge. The valence-band top is the perfect cell's highest level, moved by r²SCAN's step from its k-point to the true top, and the gap of 6.3 eV is DD-RSH-CAM's by our DFT code. These values leave out spin–orbit coupling, which hardly changes the ground state's gap. DD-RSH-CAM's share of exact exchange falls from 100% at short range to 26% at long range, which is the inverse of the crystal's electronic permittivity, and is half way between at 0.4 Å. Where a band edge is made of d levels whose shell isn't full, DD-RSH-CAM's gap can be far too wide: by 1 to 3 eV in the monoxides from MnO to NiO (Liu et al., 2020, J. Phys.: Condens. Matter 32, 015502). In our tests it is 0.7 eV too wide in TiO₂, whose shell is empty, and in LiCoO₂, whose cobalt has no moment, it is 6.5 eV where HSE06 gives 4.2.", "As the Fermi level rises through the gap, the defect's charge goes from +2 to +1, then 0, then −1, then −3, then −4, then −5. (+2/+1) lies 2.14 eV above the valence-band top and 4.20 eV below the conduction-band bottom. (+1/0) lies 2.23 eV above the valence-band top and 4.10 eV below the conduction-band bottom. (0/−1) lies 2.82 eV above the valence-band top and 3.52 eV below the conduction-band bottom. (−1/−3) lies 2.96 eV above the valence-band top and 3.38 eV below the conduction-band bottom. It takes more than one electron at once (negative U), and there the charge −2 lies 0.24 eV higher. (−3/−4) lies 3.49 eV above the valence-band top and 2.85 eV below the conduction-band bottom. (−4/−5) lies 3.50 eV above the valence-band top and 2.84 eV below the conduction-band bottom.", "Counting from the valence-band top, the study from r²SCAN's energies, in HSE06's gap of 4.9 eV, has (+2/+1) at 1.22 eV; (+1/0) at 1.29 eV; (0/−1) at 1.59 eV; (−1/−3) at 1.96 eV; (−3/−4) unsettled at 2.10 eV; (−4/−5) at 2.38 eV. That puts (+2/+1) 3.70 eV, (+1/0) 3.64 eV, (0/−1) 3.34 eV, (−1/−3) 2.96 eV and (−4/−5) 2.54 eV below HSE06's conduction-band bottom. That study's energy at a charge of −4 isn't plain r²SCAN's, whose self-interaction tends to spread a carrier. The trapped hole's energy is taken from its orbital, as calculated in the same structure without that carrier.", "At a charge of −5, its 6 nearest O (at first 2.01 Å away) move about 0.45 Å outwards. At a charge of −4, with one unpaired electron and 87% of the atoms' spin on one O, its 6 nearest O (at first 2.01 Å away) move about 0.4 Å outwards. At a charge of −3, one Na atom nearby moves 2.9 Å, into the empty site, and then has 6 O at 2.29 to 2.50 Å, and two O have formed a bond of 1.48 Å. At a charge of −1, one O atom nearby moves 1.7 Å, into the empty site, and then has 2 O at 1.49 Å. At a charge of 0, with one unpaired electron and 86% of the atoms' spin on one O, one O atom nearby moves 2.1 Å, into the empty site, and then has 2 O at 1.47 Å.", "At a charge of +2, DD-RSH-CAM leaves a force of 4.1 eV/Å, net of any in the perfect cell, on an atom, so that state might gain up to some tenths of an eV by relaxing. With self-interaction taken out, the study in r²SCAN traps a hole 2.38 eV from the valence-band top, at a charge of −4. Methods can differ by half an eV or more on such a carrier, even on one structure.", "At a charge of −3 or above, the vacancy's holes can bond the anions around it in many ways. So further starting structures brought those anions together, or moved one towards the empty site. The most promising new structures, if any, were also relaxed in r²SCAN, and count where it finds them clearly lower. A still lower one isn't ruled out. At a charge of −5 the correction for the cell's size is 3.6 eV. It takes the charge as a point, and hasn't been tested here at so high a charge, so what rests on that state is less sure than usual.", "At a charge of −3 it has in effect become Na on Ta's site beside a vacancy of Na. No barrier to that change was calculated, so a plain vacancy may persist, with other levels. Only the nearest neighbours are listed, so longer bonds may be left out.", "The study in r²SCAN has these doubts, which the hybrid hasn't tested. With the Fermi level at the conduction-band bottom, Na on Ta's site and a distant vacancy of Na together cost 1.4 eV less, so there this vacancy may turn into such a pair.", "The charges +1 and −4 are stable by 0.04 eV at most, which is within this method's error, so they may not all be stable."], "on_the_method": {"known_error": "This sort of defect wasn't checked systematically, but donors' levels deeper than 0.1 eV were 0.4 eV from measured ones on average, and anion vacancies' 0.2 eV."}}, "run_times": {"this_property": ["Our DFT code, r²SCAN DFPT permittivity and Born charges with their ground state (22 atoms, 32 k-points, further k-points of its own for the field's response): 14 s on 16 vCPUs (AMD EPYC).", "Our DFT code, RPA@r²SCAN dielectric matrix at one q-point with its ground state (22 atoms, 4 k-points, 1,524 empty bands, 150 eV screening cutoff): 42 s on 16 vCPUs (Intel Xeon).", "Our DFT code, DD-RSH-CAM single point (22 atoms, 3×3×3 k-mesh): 59 s on 16 vCPUs (Intel Xeon).", "Our DFT code, DD-RSH-CAM's screened stand-in single point with band energies (22 atoms, 3×3×3 k-mesh, bands at 1 k-point): 76 s on 16 vCPUs (Intel Xeon).", "Our DFT code, r²SCAN single point (22 atoms, 32 k-points): 14 s on 4 vCPUs (Intel Xeon).", "Our DFT code, HSE06 single point with band energies (22 atoms, 3×3×3 k-mesh, bands at 1 k-point): 92 s on 16 vCPUs (Intel Xeon).", "Our DFT code, r²SCAN single point with band energies (22 atoms, 54 k-points, bands at 4 k-points): 16 s on 4 vCPUs (Intel Xeon).", "Our DFT code, r²SCAN DFPT Γ-point phonons, permittivity and Born charges with their ground state (22 atoms, 32 k-points, further k-points of its own for the field's response): 48 s on 16 vCPUs (AMD EPYC).", "pydefect, finite-size charge corrections, 93 runs: 1 to 6 s each on 4 vCPUs, summing to 3.9 min.", "Its runs, timed or not, include those on the perfect crystal, and the semilocal search for the defect's structures."]}}